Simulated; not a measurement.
{"formula": "Cr3Ti3Nb2O16", "space_group": "P1", "property": "magnetic ground state among collinear orders", "method": {"name": "r²SCAN+U (U = 1 eV on Cr and 1.4 eV on Ti)", "program": "dft", "known_error": "On oxides and halides with a U in our tests, it told rightly whether a magnet has a net moment or is an antiferromagnet in 158 of 184, missed measured ordered moments by 0.3 μB on average, and gave an order to 10 of 11 that really have none. Its competing phases and elements may have used any of our builds. Put on one zero, their energies agreed within 0.13 meV per atom in nine of ten, but about one magnetic run in fifty ended in another state."}, "notes": ["The moments are spins alone, and a site's is that within a sphere whose radius is about 0.4 of its atom's shortest bond.", "A label such as Cr1 counts that element's sites, in the structure's order.", "In our tests on oxides, the gap in r²SCAN with a U missed measured ones by 0.5 eV on average, and was about as often too wide as too narrow."], "caution": "Some of these results are doubtful; see the notes after them.", "structure": {"cell": {"a": 5.869, "b": 5.9, "c": 9.233, "alpha": 90.34, "beta": 90.86, "gamma": 119.73}, "sites": [["Cr", "1a", 0, 0, 0], ["Cr", "1a", 0.0145, 0.5016, 0.0127], ["Cr", "1a", 0.1745, 0.8231, 0.4996], ["Ti", "1a", 0.4932, 0.4854, 0.0052], ["Ti", "1a", 0.6684, 0.3129, 0.5102], ["Ti", "1a", 0.6585, 0.8162, 0.5113], ["Nb", "1a", 0.1522, 0.3044, 0.2879], ["Nb", "1a", 0.4874, 0.9868, 0.7896], ["O", "1a", 0.0043, 0.4819, 0.3909], ["O", "1a", 0.1603, 0.3357, 0.899], ["O", "1a", 0.1706, 0.829, 0.8915], ["O", "1a", 0.3117, 0.6188, 0.1272], ["O", "1a", 0.3175, 0.1897, 0.126], ["O", "1a", 0.3626, 0.1372, 0.6278], ["O", "1a", 0.3617, 0.7008, 0.6289], ["O", "1a", 0.4904, 0.4816, 0.3912], ["O", "1a", 0.5113, -0.0091, 0.3965], ["O", "1a", 0.657, 0.8247, 0.8911], ["O", "1a", 0.6616, 0.3174, 0.8926], ["O", "1a", 0.7946, 0.133, 0.6298], ["O", "1a", 0.8375, 0.6549, 0.5994], ["O", "1a", 0.8445, 0.6629, 0.0947], ["O", "1a", 0.8833, 0.1915, 0.1268], ["O", "1a", 0.9999, 0.9882, 0.389]], "relaxed_in": "r²SCAN+U (U = 1 eV on Cr and 1.4 eV on Ti)", "starting_structure": "a calculated one from the Materials Project"}, "values": {"magnetic_order": "ferromagnetic", "kind_of_order_is_decided_in_this_method": false, "net_moment_μB_per_formula_unit": 8.0, "magnetisation_T": 0.34, "site_moments_μB": {"Cr1": 2.35, "Cr2": 1.81, "Cr3": 2.39, "O2": -0.05, "O4": -0.04, "O14": -0.09}, "list_of_orders": [{"order": "parallel spins", "energy_meV_per_magnetic_atom": 0}, {"order": "spins opposed in none of the Cr1–Cr2 pairs at 2.92 Å, none of the Cr2–Cr3 pairs at 4.76 Å, all of the Cr1–Cr3 pairs at 4.96 Å and none of the Cr1–Cr2 pairs at 5.03 Å", "energy_meV_per_magnetic_atom": 0.1}, {"order": "spins opposed in none of the Cr1–Cr2 pairs at 2.92 Å, none of the Cr2–Cr3 pairs at 4.76 Å, all of the Cr1–Cr3 pairs at 4.96 Å and all of the Cr1–Cr2 pairs at 5.03 Å", "energy_meV_per_magnetic_atom": 0.3}, {"order": "spins opposed in all of the Cr1–Cr2 pairs at 2.92 Å, none of the Cr2–Cr3 pairs at 4.76 Å, all of the Cr1–Cr3 pairs at 4.96 Å and none of the Cr1–Cr2 pairs at 5.03 Å", "energy_meV_per_magnetic_atom": 8.5}]}, "ground_state": {"method": "r²SCAN+U", "program": "dft", "energy_above_hull_meV_per_atom": 113}, "notes_on_the_results": {"notes": ["By their coarse meshes of k-points, the list's energies can be several meV off.", "The magnetic order is undecided, since the lowest states are too close to rank with confidence. One of them has opposed spins and no net moment, and the values are for another.", "This is the lowest state found from 33 collinear starts. The list's distances and energies, per Cr, are from rougher runs with fewer k-points, on the structure relaxed from parallel spins. With the full k-points, and relaxed only where that promised a gain, the best other state lies 0.1 meV per Cr higher. The gap depends on the order: in r²SCAN+U and on the same k-points, another state, with opposed spins and no net moment, has a gap that is 0.05 eV wider. In the rougher runs, an opposed order at +0.7 meV per Cr has a gap in r²SCAN+U that is 0.22 eV wider than parallel spins'. The list leaves out further states, from +0.4 up.", "The electrons with a U may settle in several states, and this is the lowest that a search found in this cell."]}}